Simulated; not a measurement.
{"formula": "AgZnIn3", "space_group": "P2_1/m", "property": "relaxed structure and formation energy", "method": {"name": "r²SCAN", "program": "dft", "known_error": "On alloys and other crystals with few anions or none in our tests, it missed measured formation enthalpies by 0.05 eV per atom and volumes by 1.5% on average. Its competing phases and elements may have used any of our builds. Put on one zero, their energies agreed within 0.13 meV per atom in nine of ten, but about one magnetic run in fifty ended in another state."}, "notes": ["DFT took every step of the relaxation. No distortion of lower symmetry was looked for, except any that an order of spins or orbitals brings, so the crystal may be unstable against one.", "The hull is built from a list of measured and predicted phases of these elements, in the same method. Most of those were relaxed by a learned potential and then loosely by DFT, which in a few left the potential's cell as it was.", "In our tests the cohesive energies of 22 transition metals missed by 0.4 eV per atom on average, and a compound carries its elements' errors in proportion.", "The states at the Fermi level are averaged over about 0.1 eV.", "A label such as In1 counts that element's sites, in the structure's order.", "The formation energy is relative to fcc Ag, hcp Zn and tetragonal In.", "Our list of phases has no other structure of this formula, so none was compared."], "caution": "Some of these results are doubtful; see the notes after them.", "values": {"formation_energy_eV_per_atom": 0.057, "energy_above_hull_meV_per_atom": 104, "cohesive_energy_eV_per_atom": 2.25, "band_gap_eV": 0.0, "states_at_fermi_level_per_eV_per_atom": 0.32, "unenhanced_sommerfeld_coefficient_mJ_per_K2_per_mol_of_atoms": 0.74, "density_g_per_cm3": 7.58, "volume_Å3_per_atom": 22.67, "magnetic_order": "none", "dimensions_of_bonding": 3, "is_polar": false, "nearest_neighbours_Å": {"Ag–Zn": 2.6, "Zn–In": 2.67}, "neighbours": {"Ag": "2 Zn at 2.60 and 2.71 Å, 6 In at 2.79 to 3.17 Å and 2 Ag at 3.22 Å", "Zn": "2 Ag at 2.60 and 2.71 Å and 6 In at 2.67 to 3.07 Å", "In1": "2 Zn at 2.67 and 3.07 Å, 2 Ag at 2.79 and 3.01 Å and 6 In (2 at 3.11, 2 at 3.22 and 2 at 3.40 Å)", "In2": "2 Zn at 2.87 and 2.90 Å, 2 Ag at 3.02 and 3.17 Å and 6 In at 3.11 to 3.70 Å"}, "shortest_distances_of_other_pairs_Å": {"Zn–Zn": 3.22}, "lowest_mixture_of_other_formulas": [{"formula": "AgZnIn4", "space_group": "P4/mmm", "share_of_atoms": 0.7, "formation_energy_eV_per_atom": -0.043, "structure_is_by_analogy": true}, {"formula": "AgIn2", "space_group": "Fm-3m", "share_of_atoms": 0.2, "formation_energy_eV_per_atom": -0.066, "structure_is_by_analogy": true}, {"formula": "AgZn5", "space_group": "P-62m", "share_of_atoms": 0.1, "formation_energy_eV_per_atom": -0.032, "structure_is_from": "OQMD"}], "energy_above_that_mixture_meV_per_atom": 104, "lower_form_from_a_second_start": {"space_group": "P2_1/m", "cell": {"a": 3.743, "b": 9.249, "c": 6.711, "beta": 95.55}, "sites": [["Ag", "2e", 0.0555, 0.25, 0.0563], ["Zn", "2e", 0.4971, 0.25, 0.7745], ["In", "2e", 0.5972, 0.25, 0.3811], ["In", "4f", 0.0159, 0.5237, 0.2605]]}}, "structure": {"cell": {"a": 3.216, "b": 10.245, "c": 6.95, "beta": 98}, "sites": [["Ag", "2e", 0.127, 0.25, 0.0686], ["Zn", "2e", 0.5081, 0.25, 0.7619], ["In", "2e", 0.7936, 0.25, 0.4184], ["In", "4f", -0.0161, 0.5164, 0.2342]], "relaxed_in": "r²SCAN", "before_relaxation": {"source": "a calculated one from the Alexandria database", "space_group": "P2_1/m", "cell": {"a": 3.185, "b": 10.63, "c": 7.064, "beta": 99.52}, "sites": [["Ag", "2e", 0.1178, 0.25, 0.0752], ["Zn", "2e", 0.4863, 0.25, 0.7674], ["In", "2e", 0.783, 0.25, 0.4256], ["In", "4f", 0.0097, 0.5139, 0.2406]]}}, "notes_on_the_results": {"notes": ["Started from a learned potential's guess instead, DFT relaxes the crystal into another form, with space group P2_1/m and 23.13 Å³ per atom, which is 12 meV per atom lower, and which the energy above the hull doesn't count.", "Neighbours in that form: Ag has 2 Zn at 2.63 and 2.68 Å and 6 In at 2.83 to 2.98 Å. Zn has 2 Ag at 2.63 and 2.68 Å and 5 In (1 at 2.70, 2 at 2.80 and 2 at 2.84 Å). In1 has 1 Zn at 2.70 Å, 2 Ag at 2.83 and 2.90 Å and 6 In (2 at 3.13, 2 at 3.38 and 2 at 3.40 Å). In2 has 2 Zn at 2.80 and 2.84 Å, 2 Ag at 2.89 and 2.98 Å and 5 In at 3.13 to 3.51 Å. The shortest Ag–Ag distance is 3.74 Å and Zn–Zn 3.74 Å.", "The other values and the later notes are of the crystal, and not of that form.", "The AgIn₂ in the mixture lies 19 meV per atom below a measured form, which is in space group I4/mcm (COD 1509415).", "No lower state came from starting with parallel spins."]}, "run_times": {"relaxation_and_ground_state": ["The learned potential PET-MAD, first guess at the structure, which DFT may not use (10 atoms): 17 s on 4 vCPUs (AMD EPYC).", "r²SCAN single point, 4 runs (10 atoms): from 11 s (144 k-points, light settings) to 12 s (48 k-points, spin-polarised) on 4 vCPUs (AMD EPYC), summing to 46 s.", "r²SCAN single point, 6 runs (10 atoms): from 8 s (384 k-points) to 21 s (400 k-points) on 16 vCPUs, summing to 92 s.", "r²SCAN relaxation, 6 runs (10 atoms): from 15 s (72 k-points, 5 steps) to 47 s (400 k-points, 11 steps) on 16 vCPUs (Intel Xeon), summing to 3.1 min.", "r²SCAN single point with band energies (10 atoms, 210 k-points, bands at 318 k-points): 17 s on 16 vCPUs (Intel Xeon).", "Together these used 83 vCPU-minutes."]}}